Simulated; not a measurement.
{"formula": "Cs3HSe2O8", "space_group": "C2/c", "property": "electric field gradients and quadrupole couplings", "method": {"name": "r²SCAN", "program": "dft", "known_error": "In our tests on 74 crystals, 83 quadrupole couplings of various elements lay typically 10% from the measured ones, and within 25% four times in five, though small ones can be far off."}, "notes": ["The gradients are for atoms at rest. Vzz is the tensor's principal value of largest size. A coupling is the size of eQVzz/h, for the isotope's tabulated quadrupole moment Q (Stone, IAEA, INDC(NDS)-0833, 2021). A site's number counts its element's sites in the structure's order.", "Our tests had no ²H. Where water or a CH₃, NH₃ or NH₄ group turns, a measured coupling is an average, and can be far smaller.", "The remaining notes are on the crystal's structure and ground state.", "The gap in r²SCAN is typically 20 to 30% too narrow, by our tests."], "structure": {"cell": {"a": 16.083, "b": 6.425, "c": 10.975, "beta": 102.67}, "sites": [["Cs", "4e", 0, 0.2515, 0.25], ["Cs", "8f", 0.1903, 0.2784, 0.6526], ["H", "4a", 0, 0, 0], ["Se", "8f", 0.1161, 0.2129, 0.9663], ["O", "8f", 0.0098, 0.1623, 0.9484], ["O", "8f", 0.1243, 0.4329, 0.8958], ["O", "8f", 0.1552, 0.2265, 0.1172], ["O", "8f", 0.156, 0.0166, 0.903]], "relaxed_in": "r²SCAN", "starting_structure": "a calculated one from the Materials Project"}, "values": {"sites": {"Cs1": {"Vzz_1e21_V_per_m2": -4.77, "asymmetry": 0.23, "isotope": "133Cs", "quadrupole_coupling_size_MHz": 0.395, "highest_NQR_line_MHz": 0.084}, "Cs2": {"Vzz_1e21_V_per_m2": 4.46, "asymmetry": 0.4, "isotope": "133Cs", "quadrupole_coupling_size_MHz": 0.37, "highest_NQR_line_MHz": 0.078}, "H": {"Vzz_1e21_V_per_m2": -0.34, "asymmetry": 0.75, "isotope": "2H", "quadrupole_coupling_size_MHz": 0.023, "highest_NQR_line_MHz": 0.022}, "Se": {"Vzz_1e21_V_per_m2": 7.11, "asymmetry": 0.08}, "O1": {"Vzz_1e21_V_per_m2": 15.4, "asymmetry": 0.5, "Vzz_axis": "towards a neighbouring Se", "isotope": "17O", "quadrupole_coupling_size_MHz": 9.52, "highest_NQR_line_MHz": 2.73}, "O2": {"Vzz_1e21_V_per_m2": 17.6, "asymmetry": 0.03, "Vzz_axis": "towards a neighbouring Se", "isotope": "17O", "quadrupole_coupling_size_MHz": 10.9, "highest_NQR_line_MHz": 3.26}, "O3": {"Vzz_1e21_V_per_m2": 17.3, "asymmetry": 0.02, "Vzz_axis": "towards a neighbouring Se", "isotope": "17O", "quadrupole_coupling_size_MHz": 10.7, "highest_NQR_line_MHz": 3.2}, "O4": {"Vzz_1e21_V_per_m2": 17.3, "asymmetry": 0.03, "Vzz_axis": "towards a neighbouring Se", "isotope": "17O", "quadrupole_coupling_size_MHz": 10.7, "highest_NQR_line_MHz": 3.21}}}, "ground_state": {"method": "r²SCAN", "program": "dft", "energy_above_hull_meV_per_atom": 0, "magnetic_order": "none"}, "notes_on_the_results": {"notes": ["By Löwdin's projections, O2's p orbital along the axis of Vzz holds 1.35 electrons, and the two across it 1.79 each on average; O3's p orbital along the axis of Vzz holds 1.35 electrons, and the two across it 1.78 each on average; O4's p orbital along the axis of Vzz holds 1.35 electrons, and the two across it 1.78 each on average. These counts move charge from anions to cations, so they compare only between sites with like neighbours, and to about 0.03 electron. In our tests such counts followed large changes of a gradient, but not always those of about 10%."]}, "run_times": {"this_property": ["r²SCAN single point with electric field gradients (28 atoms, 72 k-points): 14 s on 16 vCPUs (AMD EPYC).", "r²SCAN single point (28 atoms, 72 k-points): 21 s on 16 vCPUs (AMD EPYC).", "Together these used 9.3 vCPU-minutes."]}}